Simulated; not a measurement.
{"formula": "Mg2InNbO6", "space_group": "R3", "property": "dielectric response", "method": {"name": "r²SCAN perturbation theory, at 0 K", "program": "dft", "known_error": "In our tests against measurements, in r²SCAN, electronic permittivities under 5, in transition metals' compounds, were typically 10% off (4 crystals), and static ones under 20 were 4% off (85, mostly measured at room temperature)."}, "notes": ["The indices and the reflectance, at normal incidence, hold well below the gap and above the vibrations, and the polarisability is by Clausius and Mossotti's relation. A single permittivity is a mean over directions, and the single index and the reflectance follow from the mean electronic permittivity. The principal indices are listed lowest first, and the birefringence is their spread.", "Tensors have x along a and y in the plane of a and b, and a Born tensor is that of the atom at its site's listed position, with a row for each direction of the field. An element's sites are numbered in the structure's order.", "The listed frequencies are harmonic, at Γ and transverse, with each degenerate set given once. Stability away from Γ wasn't calculated.", "The static permittivity is for a cell that keeps its shape, so it leaves out any part from a piezoelectric strain.", "The remaining notes are on the crystal's structure and ground state.", "In a wide-gap oxide of Ti, V, Nb, Ta, Mo or W, the gap in r²SCAN is typically 0 to 15% below the measured edge of absorption, by our tests."], "values": {"static_permittivity": 16.7, "electronic_permittivity": 4.18, "ionic_permittivity": 12.5, "refractive_index": 2.05, "principal_refractive_indices": [2.022, 2.057, 2.057], "birefringence": 0.034, "reflectance_below_the_gap": 0.118, "electronic_polarisability_Å3_per_formula_unit": 13.8, "static_permittivity_tensor": [[15.3, 0, 0], [0, 15.3, 0], [0, 0, 19.4]], "electronic_permittivity_tensor": [[4.23, 0, 0], [0, 4.23, 0], [0, 0, 4.09]], "born_charges_e": [{"site": "Mg1", "mean": 2.17, "tensor": [[2.04, 0.35, 0], [-0.35, 2.04, 0], [0, 0, 2.42]]}, {"site": "Mg2", "mean": 2.03, "tensor": [[2.27, -0.17, 0], [0.17, 2.27, 0], [0, 0, 1.56]]}, {"site": "In", "mean": 3.74, "tensor": [[3.67, -0.65, 0], [0.65, 3.67, 0], [0, 0, 3.87]]}, {"site": "Nb", "mean": 6.16, "tensor": [[6.31, 0.71, 0], [-0.71, 6.31, 0], [0, 0, 5.84]]}, {"site": "O1", "mean": -2.3, "tensor": [[-1.95, 0.3, 0.15], [0.43, -2.6, -0.94], [0.11, -0.81, -2.36]]}, {"site": "O2", "mean": -2.39, "tensor": [[-1.82, 0.51, 0.39], [0.54, -3.16, -0.92], [0.51, -1.11, -2.2]]}], "infrared_active_frequencies_cm-1": [168, 200, 227, 253, 282, 296, 308, 353, 363, 391, 410, 432, 456, 536, 554, 564, 609, 752], "permittivity_that_each_adds": [1.13, 1.02, 1.7, 2.28, 0.07, 0.0, 1.55, 0.98, 0.0, 0.09, 0.82, 0.03, 1.51, 0.23, 0.43, 0.34, 0.3, 0.01], "other_optical_frequencies_cm-1": [], "highest_polar_longitudinal_frequency_cm-1": 771}, "structure": {"cell": {"a": 5.243, "c": 14.12}, "sites": [["Mg", "3a", 0, 0, 0], ["Mg", "3a", 0, 0, 0.4976], ["In", "3a", 0, 0, 0.7128], ["Nb", "3a", 0, 0, 0.207], ["O", "9b", 0.01, 0.7148, 0.1064], ["O", "9b", 0.0275, 0.3426, 0.2678]], "relaxed_in": "r²SCAN", "starting_structure": "a calculated one from the Alexandria database"}, "ground_state": {"method": "r²SCAN", "program": "dft", "energy_above_hull_meV_per_atom": 26, "magnetic_order": "none"}, "notes_on_the_results": {"notes": ["Of the 12.5 that the ions add to the mean permittivity, 2.28 comes from the vibration at 253 cm⁻¹ (kinetic energy 59% O, 23% Mg and 18% Nb), 1.70 from that at 227 cm⁻¹ (47% Mg, 28% Nb and 22% O) and 1.55 from that at 308 cm⁻¹ (59% Mg and 39% O). The lowest vibration that adds 0.1 or more is at 168 cm⁻¹ (57% In, 20% O, 12% Nb and 11% Mg), and adds 1.13. The polar vibrations' mean frequency, weighted by what each adds and taken over inverse squares, is 266 cm⁻¹.", "The lowest optical vibration's kinetic energy is 57% In, 20% O, 12% Nb and 11% Mg, and the highest one's 100% O."]}, "run_times": {"this_property": ["r²SCAN DFPT Γ-point phonons, permittivity and Born charges with their ground state (10 atoms, 98 k-points, further k-points of its own for the field's response): 18 s on 16 vCPUs (AMD EPYC)."]}}